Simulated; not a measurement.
{"formula": "PbMoO4", "space_group": "I4_1/a", "property": "the gap, split-off energies, and Rashba and valley splittings of an insulator", "method": {"name": "a study of the band edges with spin–orbit coupling, starting from the crystal as relaxed in r²SCAN", "program": "dft", "settings": {"functional": "r2SCAN"}, "run_in": "r²SCAN with spin–orbit coupling", "as_run": ["The DFT code calculated the crystal again in r²SCAN with spin–orbit coupling, self-consistently and with no atom moved."], "in_general": "The DFT code finds the band edges self-consistently with spin–orbit coupling, on the ground state's structure. A Rashba or other linear coefficient is half the slope at which the spins' branches part, from where time reversal joins them. In r²SCAN, split-off energies lie typically 5% under the measurements in Carrier and Wei (arXiv:cond-mat/0403409). One giant Rashba splitting matches Sakano's photoemission (arXiv:1205.3005). The gaps are too narrow. The DFT code gives the levels and spins. Our own scripts take their differences and slopes, and take the crystal field out of a split-off energy by Hopfield's model."}, "notes": ["The DFT code calculated the crystal again in r²SCAN with spin–orbit coupling, self-consistently and with no atom moved.", "The crystal has an inversion, which with time reversal keeps every level twofold, so no band's spins are split."], "values": {"band_gap_with_spin–orbit_coupling_in_r²SCAN_in_eV": 2.86, "split-off_energy_of_the_valence_edge_in_r²SCAN_in_eV": null, "spin_splitting_at_the_valence_edge_in_r²SCAN_in_meV": 0, "linear_coefficient_of_the_valence_edge's_spin_splitting_in_r²SCAN_in_eV_Å": 0, "share_of_Rashba's_pattern_in_the_valence_edge's_spins_in_r²SCAN_in_%": 0, "share_of_the_valence_edge's_spins_on_one_axis_in_r²SCAN_in_%": null, "overall_share_of_the_valence_edge's_spins_on_one_axis_in_r²SCAN_in_%": null, "split-off_energy_of_the_conduction_edge_in_r²SCAN_in_eV": null, "spin_splitting_at_the_conduction_edge_in_r²SCAN_in_meV": 0, "linear_coefficient_of_the_conduction_edge's_spin_splitting_in_r²SCAN_in_eV_Å": 0, "share_of_Rashba's_pattern_in_the_conduction_edge's_spins_in_r²SCAN_in_%": 0, "share_of_the_conduction_edge's_spins_on_one_axis_in_r²SCAN_in_%": null, "overall_share_of_the_conduction_edge's_spins_on_one_axis_in_r²SCAN_in_%": null, "valley_splitting_of_the_valence_edge_in_r²SCAN_in_meV": 0}, "structure": {"origin_choice": 2, "cell": {"a": 5.455, "c": 12.067}, "sites": [["Pb", "4a", 0, 0.25, 0.125], ["Mo", "4b", 0, 0.25, 0.625], ["O", "16f", 0.1385, 0.0165, 0.7063]], "relaxed_in": "r²SCAN", "starting_structure": "a measured one from the Crystallography Open Database"}, "notes_on_the_results": {"notes": ["Band gap with the coupling: 2.86 eV, indirect, from a point near k = (0.34, 0.41, 0.01) to a point near k = (0.47, 0.03, 0.01), against 2.99 eV without it. Here k is in the reciprocal axes of the conventional cell.", "Without the coupling, neither edge is a threefold level that lies clear of the other bands, so no split-off energy is given."]}, "run_times": {"this_calculation": ["r²SCAN+SOC single point with band energies (12 atoms, 75 k-points, with a search for the band edges over many further k-points): 8 s on one H100 GPU."]}}